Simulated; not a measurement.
{"formula": "Na2TlCdF8", "space_group": "Pmmm", "property": "orbital make-up of the electronic states", "method": {"name": "r²SCAN, with Löwdin's projections of the states", "program": "our DFT code", "known_error": "In our tests on 61 crystals, our DFT code and VASP agreed within 0.05 eV on a centre and 1 point on a share nine times in ten, but another choice of orbitals often changes a share by 10 to 60% of itself, and typically moves a centre by 0.1 eV, or by 0.3 for an early metal's d and 0.7 for a metal's p."}, "notes": ["Our DFT code projects the states on free atoms' orbitals, made orthogonal by Löwdin's method, and our own script averages over energy, so counts and shares are approximate.", "A shell's centre is the mean energy of the middle 80% of its filled states, over all its element's atoms, and its marks are the means around their 10% and 90% points. Its count includes its share of the bonds, so a formally empty shell has one too.", "What a shell has below the lowest energy that is counted, as in the 2s bands of N, O and F, is left out, so its count can be short.", "In our tests against measurement (in arXiv:1505.05245 and arXiv:2007.11150), r²SCAN put the d states of Zn and Cd 1.6 to 3.2 eV too high.", "Energies are from the Fermi level, and states are counted down to −12 eV, or −17 for Tl 6s and Cd 4d. A shell may have gaps between its marks, so its centre is a mean and needn't be a level. Weight in a distant band can pull a mark far out, and the centre too.", "Densities of states are of both spins, and are converged to about 5%, except beside narrow peaks and in dips. Those at the Fermi level are averaged over about 0.1 eV, so beside a steep edge they take in its tail.", "The rest of the states lies in shells that aren't named, such as most elements' outer s, or in no orbital, as between the atoms. Most metals' empty p shells aren't projected on, so their neighbours' counts and shares take in part of that weight.", "These states are calculated without spin–orbit coupling, which would split Tl 6p.", "The remaining notes are on the crystal's structure and ground state.", "Without a U, r²SCAN can turn an insulating oxide or halide with moments into a metal.", "r²SCAN can give a metal moments that are too large, or that the real one lacks, and can choose the wrong order."], "caution": "The crystal's structure or ground state is in some doubt; see the notes after the results.", "values": {"filled_shells": {"Tl 6s": {"electrons_per_atom": 0.6, "centre_eV": -4.6, "lower_mark_eV": -5.2, "upper_mark_eV": -4.0}, "Tl 6p": {"electrons_per_atom": 0.5, "centre_eV": -2.5, "lower_mark_eV": -3.2, "upper_mark_eV": -1.6}, "Cd 4d": {"electrons_per_atom": 9.9, "centre_eV": -4.95, "lower_mark_eV": -5.4, "upper_mark_eV": -2.7}, "F 2p": {"electrons_per_atom": 5.6, "centre_eV": -1.45, "lower_mark_eV": -3.5, "upper_mark_eV": -0.4}}, "states_at_the_fermi_level_per_eV_per_atom": 0.55, "mean_states_per_eV_per_atom_in_ranges_from_the_fermi_level": {"−1.5 to 0 eV": 1.46, "−0.3 to 0 eV": 0.96, "0 to 0.3 eV": 0.28, "0 to 1.5 eV": 0.057}, "shares_at_the_fermi_level_percent": {"F 2p": 93, "Cd 4d": 6, "the rest": 1}, "states_at_the_fermi_level_per_eV_per_atom_of_its_element": {"Tl 6s": 0.001, "Tl 6p": 0.006, "Cd 4d": 0.39, "F 2p": 0.76}}, "structure": {"cell": {"a": 3.756, "b": 5.473, "c": 7.498}, "sites": [["Na", "2q", 0, 0, 0.2507], ["Tl", "1f", 0.5, 0.5, 0], ["Cd", "1h", 0.5, 0.5, 0.5], ["F", "2m", 0, 0.2637, 0], ["F", "2n", 0, 0.2657, 0.5], ["F", "4v", 0.5, 0.2626, 0.2458]], "relaxed_in": "r²SCAN", "starting_structure": "a calculated one from the Alexandria database"}, "ground_state": {"method": "r²SCAN", "program": "our DFT code", "energy_above_hull_meV_per_atom": 50, "magnetic_order": "ferromagnetic", "kind_of_order_is_decided_in_this_method": false}, "notes_on_the_results": {"notes": ["Within 1.5 eV of the Fermi level the density of states, per eV and atom and averaged over about 0.1 eV, is highest (1.87) at −0.55 eV. It stays above half of that from −1.53 to −0.18 eV, which reaches beyond those 1.5 eV. Within 1.5 eV of the Fermi level it is lowest (0.000) at the upper end of that range.", "The remaining notes are on the crystal's structure and ground state.", "The magnetic order is undecided, since the lowest states are too close to rank with confidence.", "The ground state's Fermi level lies about 0.2 eV below a gap of about 3.3 eV, with 1 hole between them for every 12 atoms."]}, "run_times": {"this_property": ["Our DFT code, r²SCAN single point with density of states (12 atoms, 350 k-points, 1,944-point k-mesh for the density of states, spin-polarised): 93 s on 16 vCPUs (Intel Xeon)."]}}